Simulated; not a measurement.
{"formula": "Pd12PtAu3", "space_group": "P4/mmm", "property": "Mössbauer parameters", "of": {"nucleus": "197Au"}, "method": {"name": "r²SCAN", "program": "dft", "known_error": "Those of linear gold(I) were 11 to 38% too small, and those of square-planar gold(III) up to 1.9 mm/s off, most of all where the measured one is near zero. These runs use the DFT code's usual PAW data, as the ground state did."}, "notes": ["The hyperfine field rests on the calculated magnetic order, leaves out its orbital and dipolar parts, which can be as large, and isn't given as a value. It has hardly been tested at this nucleus, and may be several times off.", "Spin–orbit coupling is left out, which can move the gradients at and beside Pt and Au. In our tests it moved some heavy elements' by next to nothing, and Bi's in Bi₂Se₃ by over half.", "The gradients are those of the magnetic state, whose order, uneven filling of the orbitals or slight distortion can give a site a gradient or an asymmetry that the structure's symmetry forbids.", "The remaining notes are on the crystal's structure and ground state.", "The magnetic orders were compared without spin–orbit coupling, which is strong on Pt, and can change which is lowest."], "caution": "The crystal's structure or ground state is in some doubt; see the notes after the results.", "structure": {"cell": {"a": 3.956, "c": 15.786}, "sites": [["Pd", "1a", 0, 0, 0], ["Pd", "1b", 0, 0, 0.5], ["Pd", "2g", 0, 0, 0.2485], ["Pd", "4i", 0, 0.5, 0.1219], ["Pd", "4i", 0, 0.5, 0.3741], ["Pt", "1c", 0.5, 0.5, 0], ["Au", "1d", 0.5, 0.5, 0.5], ["Au", "2h", 0.5, 0.5, 0.2479]], "relaxed_in": "r²SCAN", "starting_structure": "a calculated one from the Alexandria database"}, "values": {"sites": {"Au1": {"isomer_shift_mm_per_s": null, "quadrupole_splitting_mm_per_s": 0.02, "Vzz_1e21_V_per_m2": 0.23, "asymmetry": 0, "Vzz_axis": "along c", "contact_hyperfine_field_T": null}, "Au2": {"isomer_shift_mm_per_s": null, "quadrupole_splitting_mm_per_s": 0.13, "Vzz_1e21_V_per_m2": 1.26, "asymmetry": 0, "Vzz_axis": "along c", "contact_hyperfine_field_T": null}}}, "ground_state": {"method": "r²SCAN", "program": "dft", "energy_above_hull_meV_per_atom": 4, "magnetic_order": "ferromagnetic"}, "notes_on_the_results": {"notes": ["The parameters are for atoms at rest. Velocities are for the γ ray of 77.3 keV. The splitting has the sign of eQVzz, for the ground level's tabulated quadrupole moment Q of +547 mb (Stone, IAEA, INDC(NDS)-0833, 2021). A site's number counts its element's sites in the structure's order.", "At Au1 the isomer shift comes out as +0.94 mm/s.", "At Au1 the calculation gives a contact hyperfine field of −4.2 T, counted as positive along the crystal's net spin moment.", "At Au2 the isomer shift comes out as +1.13 mm/s.", "At Au2 the calculation gives a contact hyperfine field of −15.8 T, counted as positive along the crystal's net spin moment.", "By Löwdin's projections in the DFT code, Au1's d orbitals hold 9.72 electrons, and dxy + dx²−y² − (dxz + dyz)/2 − dz² is 0.00, with z along the axis of Vzz; Au2's d orbitals hold 9.71 electrons, and dxy + dx²−y² − (dxz + dyz)/2 − dz² is +0.01, with z along the axis of Vzz. These counts move charge from anions to cations, so they compare only between sites with like neighbours, and to about 0.03 electron. A positive imbalance makes Vzz more positive, but uneven p orbitals, which aren't counted, often outweigh it.", "The isomer shift is against a source in Pt, from the density at the nucleus by a straight line that is fitted to the measured shifts of 12 sites. It misses those by nearly a fifth of their range, so the shift isn't given as a value.", "The remaining notes are on the crystal's structure and ground state.", "DFT often gives a metal weak moments that the real one lacks, so this one's may not be real."]}, "run_times": {"this_property": ["r²SCAN single point with electric field gradients (16 atoms, 768 k-points, spin-polarised): 76 s on 16 vCPUs (Intel Xeon).", "r²SCAN single point with electric field gradients on a coarser k-mesh as a check (16 atoms, 392 k-points, spin-polarised): 4.4 min on 4 vCPUs (Intel Xeon).", "r²SCAN single point (16 atoms, 864 k-points, spin-polarised): 2.7 min on 16 vCPUs (Intel Xeon).", "Together these used 81 vCPU-minutes."]}}